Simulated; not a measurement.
{"formula": "YbMn4Al8", "space_group": "I4/mmm", "property": "Bader charges", "method": {"name": "r²SCAN, with Bader's analysis of the density", "program": "our DFT code", "known_error": "In our tests on over 100 crystals, our DFT code's and VASP's mean charges of an element differed by 0.01 e in the median, and by about 0.3 e at most, in perchlorates, where our DFT code's match a calculation with all the electrons."}, "notes": ["Sites are numbered by element in the order of the structure's list, and are given only where an element's atoms differ by 0.05 e or more.", "A Bader charge is not an oxidation state: in a salt it's usually smaller, and in an alloy it also counts how the atoms share the space.", "Our own script averages the atoms' charges, and gives any maximum of the density on a bond between two like atoms of a non-metal or metalloid to those atoms.", "Electrons between the atoms, as in an electride, count as an atom's unless the density has a maximum there.", "The values leave out spin–orbit coupling.", "The remaining notes are on the crystal's structure and ground state.", "r²SCAN binds trivalent Yb too weakly, by about 0.6 eV for each Yb atom beyond its usual error, and divalent YbCl₂ by 0.4, in our tests against measurement. It also puts Yb's filled 4f levels too high, which narrows the gap of a compound of divalent Yb or closes it.", "r²SCAN can give a metal moments that are too large, or that the real one lacks, and can choose the wrong order."], "caution": "The crystal's structure or ground state is in some doubt; see the notes after the results.", "structure": {"cell": {"a": 8.892, "c": 5.09}, "sites": [["Yb", "2a", 0, 0, 0], ["Mn", "8f", 0.25, 0.25, 0.25], ["Al", "8i", 0.3414, 0, 0], ["Al", "8j", 0.2789, 0.5, 0]], "relaxed_in": "r²SCAN", "starting_structure": "a calculated one from the Materials Project"}, "values": {"mean_charges_e": {"Yb": 1.33, "Mn": -1.14, "Al": 0.41}, "charges_of_unlike_sites_e": {"Al1": 0.35, "Al2": 0.47}, "mean_basin_volumes_Å3": {"Yb": 15.7, "Mn": 18.4, "Al": 14.0}}, "ground_state": {"method": "r²SCAN", "program": "our DFT code", "energy_above_hull_meV_per_atom": 1, "magnetic_order": "antiferromagnetic"}, "notes_on_the_results": {"notes": ["The remaining notes are on the crystal's structure and ground state.", "A non-collinear magnetic order, of which none was calculated, is likely to be lower.", "Against the structure on which the magnetic orders were first compared, the lowest one's relaxation strains the crystal by up to 2.3%.", "Spin–orbit coupling takes the ground state's density of states at the Fermi level from 0.56 to 0.77 per eV per atom. So large a change may come from a sharp peak, and is then unreliable."]}, "run_times": {"this_property": ["Our DFT code, r²SCAN single point with Bader charges (26 atoms, 250 k-points, spin-polarised): 82 s on 16 vCPUs (AMD EPYC)."]}}